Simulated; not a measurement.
{"formula": "Ba2TiO4", "space_group": "P2_1/c", "property": "point defect", "of": {"defect": "La on Ba's site", "site": ["Ba", "4e", 0.0251, -0.0011, 0.3007]}, "method": {"name": "HSE06 supercell at one k-point, with the atoms relaxed from where r²SCAN left them after a search in PBEsol, and corrected for its size, with r²SCAN's changes of energy in a larger supercell of 112 atoms", "program": "VASP 6.6.1, with our DFT code for the band gap and the permittivities, and pydefect 0.10.1 for the correction", "known_error": "Twenty donors' levels were 0.13 eV from measured ones on average, but the eight deeper than 0.1 eV were 0.3 off and the worst 1.2; those tests had no larger supercell and no relaxation in the hybrid."}, "notes": ["In such a compound of Ti, HSE06's gap may be too wide as well as too narrow, and the levels' depths err with it.", "The remaining notes are on the crystal's structure and ground state.", "In a wide-gap oxide of Ti, V, Nb, Ta, Mo or W, the gap in r²SCAN is typically 0 to 15% below the measured edge of absorption, by our tests."], "caution": "Some of these results are doubtful; see the notes after them.", "structure": {"cell": {"a": 6.148, "b": 7.682, "c": 11.873, "beta": 117.45}, "sites": [["Ba", "4e", 0.0251, -0.0011, 0.3007], ["Ba", "4e", 0.3069, 0.1594, 0.0743], ["Ti", "4e", 0.3434, 0.72, 0.0828], ["O", "4e", 0.1424, 0.6755, 0.6375], ["O", "4e", 0.2591, 0.6813, 0.4281], ["O", "4e", 0.2791, 0.0091, 0.5655], ["O", "4e", 0.3336, 0.2397, 0.8116]], "relaxed_in": "r²SCAN", "starting_structure": "a measured one from the Crystallography Open Database"}, "values": {"host_band_gap_eV": 5.76, "stable_charges": null, "transition_levels": [{"charges": "+1/0", "above_valence_band_eV": 5.09, "below_conduction_band_eV": 0.68}, {"charges": "0/-1", "above_valence_band_eV": null, "below_conduction_band_eV": null}, {"charges": "-1/-2", "above_valence_band_eV": null, "below_conduction_band_eV": null}], "capture_of_a_carrier": {"charge_before": 0, "captures": "hole", "zero_phonon_line_eV": 5.09, "relaxation_energy_eV": 1.5, "mean_phonon_energy_meV": 63, "huang_rhys_factor": 24.0, "classical_barrier_to_nonradiative_capture_eV": 2.14, "emission_peak_if_radiative_eV": 3.59, "emission_width_at_300_K_eV": 0.79}}, "ground_state": {"method": "r²SCAN", "program": "our DFT code", "energy_above_hull_meV_per_atom": 0, "magnetic_order": "none"}, "notes_on_the_results": {"notes": ["Charges from +1 to −3 were calculated, in a supercell of 56 atoms whose images lie 9.8 Å apart. There, at one mean-value k-point, away from Γ, VASP relaxed 71 defect structures with PBEsol, and then, with r²SCAN, the best at each charge that the defect held. A relaxation stops, often at its first step in the second functional, once it is predicted to gain under 4 meV more in the first or 8 meV in the second, and that gain is counted. One that runs out of steps may have up to 50 meV left. The size correction (after Kumagai and Oba) uses a static permittivity of 13.0 to 16.5 by axis. Each of two sites of Ba had its own search through the charges. The numbers here are for the site Ba1, on which the defect costs least in r²SCAN, to within 0.05 eV, at a charge of 0.", "VASP then relaxed the perfect cell and six of the defect's structures in HSE06, on the same lattice. The perfect cell's atoms moved by up to 0.03 Å, which gained 0.06 eV, and the defect's structures were given the same moves beforehand. The valence-band top is the perfect cell's highest level, moved by r²SCAN's step from its k-point to the true top. The gap of 5.76 eV is HSE06's by our DFT code on r²SCAN's structure, plus the 0.03 eV by which relaxing widened it at the cell's k-point.", "The study in r²SCAN has these doubts. At a charge of −2, but for the move of the conduction-band bottom to HSE06's, electrons are bound hardly more deeply than in the perfect crystal, if at all, and may lie on the host. So that charge isn't counted. The closed shell at a charge of −1 came out unstable beside a stable open one, from whose structure it wasn't started. So a lower form or spin of it may have been missed, and its energy and levels aren't settled. By this method an electron also traps itself in the perfect crystal, by 0.67 eV, so no more than the rest of its depth binds it to the defect. Whether a charge more negative than −1 is stable isn't known, since that turns on an energy that this method can't give. The hybrid started only from its structures, so a level beside a charge of −1 and −2 isn't settled here either.", "With r²SCAN, VASP also relaxed the states that are stable or nearly so in a larger supercell, of 112 atoms whose images lie 13.1 Å apart, and corrected them likewise. That changed their energies by −0.01 eV at +1, −0.02 eV at 0, +0.02 eV at −1 and −0.04 eV at −2. HSE06 wasn't run in that cell, and its energies at those charges are given the same changes.", "As the Fermi level rises through the gap, the defect's charge seems to go from +1 to 0, then −1, then −2. (+1/0) lies 5.09 eV above the valence-band top and 0.68 eV below the conduction-band bottom. (0/−1) isn't settled, and came out 5.49 eV above the valence-band top and 0.27 eV below the conduction-band bottom. (−1/−2) isn't settled, and came out 5.53 eV above the valence-band top and 0.23 eV below the conduction-band bottom.", "Counting from the valence-band top, the study from r²SCAN's energies, in HSE06's gap of 5.73 eV on r²SCAN's structure, has (+1/0) at 4.57 eV; (0/−2) unsettled at 5.67 eV. That study's energy at a charge of 0 isn't plain r²SCAN's, whose self-interaction tends to spread a carrier. The trapped electron's energy is taken from its orbital, as calculated in the same structure without that carrier. Not all of that study's levels are settled.", "At a charge of +1, it has 8 O at 2.46 to 2.83 Å, where Ba had 8 O at 2.71 to 2.97 Å. At a charge of 0, with one unpaired electron and 84% of the atoms' spin on one Ti, it has 8 O at 2.34 to 2.88 Å, where Ba had 8 O at 2.71 to 2.97 Å. At a charge of −1, it has 7 O at 2.34 to 2.64 Å, where Ba had 8 O at 2.71 to 2.97 Å (of which 1 O is now 3.90 Å away), and 2 O atoms have moved 0.9 to 1.1 Å off their sites. At a charge of −2, with one unpaired electron and 61% of the atoms' spin on two Ti, it has 7 O at 2.48 to 3.04 Å, where Ba had 8 O at 2.71 to 2.97 Å (of which 1 O is now 4.23 Å away), and one O atom has moved 1.4 Å away from the defect's site.", "The defect's own relaxation in HSE06 gained 0.02 eV at +1, 0.02 eV at 0, 0.03 eV at −1, 0.06 eV at −2 and 0.09 eV at −3. With self-interaction taken out, the study in r²SCAN traps an electron 1.16 eV from the conduction-band bottom, at a charge of 0. Methods can differ by half an eV or more on such a carrier, even on one structure.", "At a charge of 0 the defect can capture a hole from the valence-band top, which frees 5.09 eV. The atoms then move, by 3.6 amu^½ Å in mass-weighted distance, and give 1.50 eV to phonons, so the emission peaks at 3.59 eV. Of that relaxation, 0.38 eV is the correction for the cell's size, mostly for the ions' polarisation beyond it. The motion and its forces are only those within the cell. By the forces that set off that motion, the phonons' mean energy is 63 meV, and so the Huang–Rhys factor is 24. That makes the band 0.72 eV wide at half its height in the cold, and 0.79 eV at 300 K. The two states' parabolas cross 2.1 eV up, which is the classical barrier to capture without light. Any error in HSE06's gap passes into these energies. Stiff modes rule the phonons' mean energy, so the Huang–Rhys factor is a lower bound. In our one test, HSE06 put the emission of C in GaN 0.6 eV too low.", "Where La has a partly filled d or f shell, its levels are less sure, since its starting structures and spins come from semilocal functionals, and a hybrid too can misplace such a shell. That near the conduction-band bottom, and at so high a charge, (−1/−2) may not lie in the gap at all, given the error of the correction for the cell's size.", "The levels on the other site are only for information, and are from r²SCAN's energies in the first supercell, counted from HSE06's valence-band top. On Ba2 it costs 0.46 eV more in mid-gap, and has (+1/0) at 4.47 eV.", "This La has its usual valence at a charge of +1, so at −2 the last electrons may be trapped on the host's atoms beside it. Only the nearest neighbours are listed, so longer bonds may be left out. An element's sites are numbered in the order in which the structure lists them."]}, "run_times": {"this_property": ["Our DFT code, r²SCAN single point (28 atoms, 24 k-points): 14 s on 4 vCPUs (AMD EPYC).", "Our DFT code, HSE06 single point with band energies (28 atoms, 12 k-points, bands at 7 k-points): 4.8 min on 16 vCPUs (AMD EPYC).", "Our DFT code, r²SCAN single point with band energies (28 atoms, 40 k-points, bands at 4 k-points): 10 s on 16 vCPUs (AMD EPYC).", "Our DFT code, r²SCAN DFPT Γ-point phonons, permittivity and Born charges with their ground state (28 atoms, 24 k-points, further k-points of its own for the field's response): 1.8 min on 16 vCPUs (AMD EPYC).", "pydefect, finite-size charge corrections, 95 runs: 2 to 4 s each on 4 vCPUs, summing to 3.4 min.", "Its runs, timed or not, include those on the perfect crystal, and the semilocal search for the defect's structures."]}}